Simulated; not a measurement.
{"formula": "CsSmSiS4", "space_group": "P2_12_12_1", "property": "point defect", "of": {"defect": "N on S's site", "site": ["S", "4a", 0.1061, 0.246, 0.8482]}, "method": {"name": "r²SCAN+rVV10 supercell at one k-point, searched from several starting structures in PBEsol, corrected for its size, and set against HSE06's band edges", "program": "VASP 6.6.1, with our DFT code for the band edges and the permittivity, and pydefect 0.10.1 for the correction", "known_error": "Twenty-four acceptors' levels were 0.26 eV from measured ones on average, and mostly too deep; formation energies were 0.5 eV off for Schottky and Frenkel pairs, nearly all in halides, and a like calculation of neutral oxygen vacancies was 0.8 eV off."}, "notes": ["Charges from +1 to −1 were calculated, in a supercell of 112 atoms whose images lie 13.4 Å apart. There, at one mean-value k-point, away from Γ, VASP relaxed twelve defect structures with PBEsol, and then, with r²SCAN+rVV10, the best at each charge that the defect held. A relaxation stops, often at its first step in the second functional, once it is predicted to gain under 4 meV more in the first or 8 meV in the second, and that gain is counted. One that runs out of steps may have up to 50 meV left. The size correction (after Kumagai and Oba) uses a static permittivity of 6.3 to 11.0 by axis. Of three sites it is on the one that is lowest at a charge of −1, by 0.28 and 0.66 eV in PBEsol. Its other charges were started only there, and on another site its levels may differ. Of the four sites that S has, only three were calculated.", "The competing phases have Sm only as trivalent, so a real phase with another valence could raise the defect's least cost.", "N₂ is taken as no richer than at 1000 K and 1 bar, and all else is at 0 K.", "The remaining notes are on the crystal's structure and ground state.", "Sm is calculated as trivalent, with its 4f electrons held in the core, so their moment and levels are left out. Its PAW file is pslibrary's, regenerated with an added f projector that was set by agreement with VASP.", "Sm's empty 4f level may really lie below the conduction band, and narrow the gap.", "The gap in r²SCAN+rVV10 is usually too narrow, unless a real 4f level lies inside it."], "caution": "Some of these results are doubtful; see the notes after them.", "structure": {"cell": {"a": 6.378, "b": 6.708, "c": 17.629}, "sites": [["Cs", "4a", -0.0032, 0.0098, 0.0325], ["Sm", "4a", 0.2069, 0.5164, 0.728], ["Si", "4a", 0.2109, 0.0182, 0.3353], ["S", "4a", 0.0517, 0.5147, 0.0933], ["S", "4a", 0.0698, 0.7489, 0.8564], ["S", "4a", 0.1061, 0.246, 0.8482], ["S", "4a", 0.1181, 0.0651, 0.221]], "relaxed_in": "r²SCAN+rVV10", "starting_structure": "a measured one from the Crystallography Open Database"}, "values": {"host_band_gap_eV": 3.82, "stable_charges": [1, 0, -1], "transition_levels": [{"charges": "+1/0", "above_valence_band_eV": 0.94, "below_conduction_band_eV": 2.88}, {"charges": "0/-1", "above_valence_band_eV": 1.21, "below_conduction_band_eV": 2.61}], "formation_energy_with_fermi_level_at_valence_band_top_eV": {"+1": 1.67, "0": 2.61, "-1": 3.82}, "formation_energy_with_fermi_level_in_mid_gap_eV": 1.91, "growth_for_these_energies": {"favours_the_defect": "most", "chemical_potentials_from_elements_at_0_K_eV": {"N": -1.03, "S": -0.76}, "in_equilibrium_with": ["N₂ gas at 1000 K and 1 bar", "solid Si₃N₄ from the Materials Project", "solid CsSmS₂ from the Materials Project"]}, "unpaired_electrons": {"+1": 0, "0": 1, "-1": 0}, "capture_of_a_carrier": {"charge_before": 0, "captures": "electron", "zero_phonon_line_eV": 2.61, "relaxation_energy_eV": 0.85, "mean_phonon_energy_meV": 36, "huang_rhys_factor": 23.8, "classical_barrier_to_nonradiative_capture_eV": 0.9, "emission_peak_if_radiative_eV": 1.76, "emission_width_at_300_K_eV": 0.53}}, "ground_state": {"method": "r²SCAN+rVV10", "program": "our DFT code", "energy_above_hull_meV_per_atom": 0, "magnetic_order_without_4f_moments": "none"}, "notes_on_the_results": {"notes": ["Aligned by the mean electrostatic potential, HSE06's valence-band top lies 0.41 eV below r²SCAN+rVV10's, and its conduction-band bottom 0.23 eV above r²SCAN+rVV10's, whose gap is 3.17 eV with the supercell's settings. The 4f electrons of Sm are held in the core, so any band edge, level or trapping that they would bring is left out. Unless it is said below, a deep level stays put while those edges move, so its depth changes by that edge's shift.", "At a charge of −1, it has 1 Si at 1.68 Å and 2 Sm at 2.27 to 2.31 Å, where S had 1 Si at 2.13 Å and 2 Sm at 2.86 Å, and lies 0.7 Å off the site. At a charge of 0, with one unpaired electron and 65% of the atoms' spin on one N, it has 1 Si at 1.71 Å and 2 Sm at 2.39 to 2.45 Å, where S had 1 Si at 2.13 Å and 2 Sm at 2.86 Å, and lies 0.9 Å off the site. At a charge of +1, it has 1 Si at 1.73 Å, 1 S at 1.83 Å and 2 Sm at 2.47 to 2.56 Å, where S had 1 Si at 2.13 Å and 2 Sm at 2.86 Å, and lies 1.4 Å off the site.", "At a charge of 0 the defect can capture an electron from the conduction-band bottom, which frees 2.61 eV. The atoms then move, by 4.5 amu^½ Å in mass-weighted distance, and give 0.85 eV to phonons, so the emission peaks at 1.76 eV. Of that relaxation, 0.16 eV is the correction for the cell's size, mostly for the ions' polarisation beyond it. The motion and its forces are only those within the cell. By the forces that set off that motion, the phonons' mean energy is 36 meV, and so the Huang–Rhys factor is 24. That makes the band 0.41 eV wide at half its height in the cold, and 0.53 eV at 300 K. The two states' parabolas cross 0.90 eV up, which is the classical barrier to capture without light. Any error in HSE06's gap passes into these energies. Stiff modes rule the phonons' mean energy, so the Huang–Rhys factor is a lower bound. In our tests in GaN, this method's emission peaks were 0.15 to 0.9 eV too low.", "Only the nearest neighbours are listed, so longer bonds may be left out. HSE06 often makes so wide a gap too narrow, by a few tenths of an eV or, in the widest, by over 2 eV, so levels may lie further from one edge or both than is given, and one just inside the true gap may be missed. The edges' error also passes into the formation energies of charged states, and of those with a shallow or localised carrier."]}, "run_times": {"this_property": ["Our DFT code, r²SCAN single point, 2 runs (28 atoms): 24 s (12 k-points) and 89 s (60 k-points) on 4 vCPUs (Intel Xeon).", "Our DFT code, r²SCAN single point with band energies, 3 runs (28 atoms): from 26 s (12 k-points, bands at 13 k-points) to 70 s (36 k-points, bands at 4 k-points) on 4 vCPUs, summing to 2.3 min.", "Our DFT code, HSE06 single point with band energies (28 atoms, 8 k-points, bands at 2 k-points): 3.4 min on 32 vCPUs (Intel Xeon).", "Our DFT code, r²SCAN DFPT Γ-point phonons, permittivity and Born charges with their ground state (28 atoms, 12 k-points, 72-point k-mesh for the field's response in a reduced basis): 9.1 min on 16 vCPUs (AMD EPYC).", "pydefect, finite-size charge corrections, 13 runs: 2 to 4 s each on 4 vCPUs, summing to 36 s.", "Its runs, timed or not, include those on the perfect crystal, and any on an element, but not those behind its hull of competing phases."]}}